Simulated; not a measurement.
{"formula": "Ba3Ga2O6", "space_group": "I4/mmm", "property": "point defect", "of": {"defect": "Ga vacancy"}, "method": {"name": "r²SCAN supercell at one k-point, searched from several starting structures in PBEsol, corrected for its size, and set against HSE06's band edges", "program": "VASP 6.6.1, with our DFT code for the band edges and the permittivity, and pydefect 0.10.1 for the correction"}, "notes": ["Charges from +1 to −3 were calculated, in a supercell of 99 atoms whose images lie 11.9 Å apart. There, at one mean-value k-point, away from Γ, VASP relaxed 29 defect structures with PBEsol, and then, with r²SCAN, the best at each charge that the defect held. A relaxation stops, often at its first step in the second functional, once it is predicted to gain under 4 meV more in the first or 8 meV in the second, and that gain is counted. One that runs out of steps may have up to 50 meV left. The size correction (after Kumagai and Oba) uses a static permittivity of 13 to 21 by axis.", "At a charge of −1 or above, the vacancy's holes can bond the anions around it in many ways. So further starting structures brought those anions together, or moved one towards the empty site. The most promising new structures, if any, were also relaxed in r²SCAN, and count where it finds them clearly lower. A still lower one isn't ruled out.", "Only the nearest neighbours are listed, so longer bonds may be left out.", "The remaining notes are on the crystal's structure and ground state.", "The gap in r²SCAN is typically 20 to 30% too narrow, by our tests."], "caution": "Some of these results are doubtful; see the notes after them.", "structure": {"cell": {"a": 3.962, "c": 21.65}, "sites": [["Ba", "2a", 0, 0, 0], ["Ba", "4e", 0, 0, 0.182], ["Ga", "4e", 0, 0, 0.3947], ["O", "4e", 0, 0, 0.3084], ["O", "8g", 0, 0.5, 0.0873]], "relaxed_in": "r²SCAN", "starting_structure": "a calculated one from the Open Quantum Materials Database"}, "values": {"stable_charges": null, "transition_levels": null, "formation_energy_with_fermi_level_at_valence_band_top_eV": null, "formation_energy_with_fermi_level_in_mid_gap_eV": null}, "ground_state": {"method": "r²SCAN", "program": "our DFT code", "energy_above_hull_meV_per_atom": 80, "magnetic_order": "none"}, "notes_on_the_results": {"notes": ["The band edges are HSE06's, by our DFT code, 2.4 eV apart. Aligned by the mean electrostatic potential, HSE06's valence-band top lies 0.83 eV below r²SCAN's, and its conduction-band bottom 0.29 eV above r²SCAN's, whose gap is 1.30 eV with the supercell's settings. Unless it is said below, a deep level stays put while those edges move, so its depth changes by that edge's shift.", "The defect's levels aren't settled, since the perfect crystal itself gains by the distortion that the defect sets off.", "What follows is what came out all the same, and none of it is settled. Started from the distortion around one of the defect's states, the perfect supercell falls by 0.14 eV in PBEsol, and each state's energy may hold a gain of that kind. As the Fermi level rises through the gap, the defect's charge goes from +1 to −3. (+1/−3) lies 1.52 eV above the valence-band top and 0.89 eV below the conduction-band bottom. It takes more than one electron at once (negative U), and there the charge 0 lies 0.33 eV higher, −1 lies 0.16 eV higher and −2 lies 0.94 eV higher.", "At a charge of −3, its 5 nearest O (at first 1.87 to 2.02 Å away) move about 0.35 Å outwards. At a charge of +1, one O atom nearby moves 2.5 Å away from the site, and then has 2 Ga at 1.85 to 2.19 Å and 2 Ba at 2.68 to 2.71 Å, while 2 other O atoms move 2.2 to 2.3 Å, and 3 atoms have between them formed 2 O–O bonds of 1.44 to 1.50 Å.", "At a charge of −1 it can rearrange, but the best such structure that was found misses being stable by 0.16 eV where it comes nearest: one O atom nearby moves 2.1 Å, into the empty site, and then has 1 O at 1.48 Å, while one other O atom moves 1.6 Å.", "Formation energy, not settled: 0.82 eV with the Fermi level in mid-gap (−0.38 eV at the valence-band top and −1.54 eV at the conduction-band bottom), under the conditions of growth that favour the defect most, with a chemical potential, counted from the element at 0 K, of −4.16 eV for Ga, in equilibrium with O₂ gas at 1000 K and 1 bar, solid Ba₄Ga₂O₇ from the Materials Project and solid Ba₃Ga₄O₉ from the Materials Project. Under the conditions that favour it least, it costs 4.02 eV more. Where the energy is below zero, the defect would form until it had moved the Fermi level. These energies put the crystal 80 meV per atom above its competing phases of other formulas, so it is taken as level with them, which narrows the chemical potentials' range or fixes them.", "At a charge of 0 the defect can capture a hole from the valence-band top, which frees 1.85 eV. Its luminescence isn't settled, since the run at a charge of +1 with the atoms held didn't finish. This capture is at the level (+1/0), 1.85 eV above the valence-band top and 0.56 eV below the conduction-band bottom. That isn't among the levels above, since the state at a charge of 0 misses being stable by 0.33 eV where it comes nearest. In that state, with one unpaired electron and 90% of the atoms' spin on two O, its 5 nearest O (at first 1.87 to 2.02 Å away) move by up to 0.4 Å outwards and 0.7 Å inwards, and two O have formed a bond of 1.34 Å."], "on_the_method": {"known_error": "This sort of defect wasn't checked systematically, but donors' levels deeper than 0.1 eV were 0.4 eV from measured ones on average, and anion vacancies' 0.6 eV; formation energies were 0.5 eV off for Schottky and Frenkel pairs, nearly all in halides, and a like calculation of neutral oxygen vacancies was 0.8 eV off."}}, "run_times": {"this_property": ["Our DFT code, r²SCAN single point (11 atoms, 64 k-points): 5 s on 4 vCPUs (AMD EPYC 9R45).", "Our DFT code, HSE06 single point with band energies (11 atoms, 147 k-points, bands at 2 k-points): 77 s on 16 vCPUs (AMD EPYC).", "Our DFT code, r²SCAN single point with band energies (11 atoms, 144 k-points, bands at 4 k-points): 8 s on 4 vCPUs (Intel Xeon 6975P-C).", "Our DFT code, r²SCAN DFPT Γ-point phonons, permittivity and Born charges with their ground state (11 atoms, 100 k-points, further k-points of its own for the field's response): 22 s on 16 vCPUs (AMD EPYC).", "pydefect, finite-size charge corrections, 32 runs: 2 to 4 s each on 4 vCPUs, summing to 85 s.", "Its runs, timed or not, include those on the perfect crystal, and any on an element, but not those behind its hull of competing phases."]}}